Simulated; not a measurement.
{"formula": "Nd2Zr2O7", "space_group": "Fd-3m", "property": "sound speeds, the Debye temperature, and rough estimates of the thermal conductivity", "method": {"name": "Christoffel's equation for sound, starting from the crystal as relaxed in optB88-vdW", "program": "VASP 6.6.1", "run_in": "optB88-vdW", "by_quantity": ["Debye temperature, longitudinal speed of sound, transverse speed of sound: optB88-vdW, from the elastic constants"], "in_general": "The elastic constants, from strained cells in the ground state's own method, give the speeds and the Debye temperature. Cahill's model gives the conductivity of a glass, and Slack's formula a rough one for the crystal, with no scattering calculated and the anharmonicity guessed from Poisson's ratio. In our test on 51 measured crystals, with r²SCAN's elastic constants, Slack's was typically off by a factor of 2.6, either way. The ground state's own program gives the stresses. Our own scripts fit the elastic constants to them, and apply the published formulas.", "caveats": ["Our PAW files hold the 4f electrons of Nd in the core, as those of a trivalent ion, so its 4f moments and levels are left out unless a method treats that shell by name."]}, "structure": {"origin_choice": 2, "cell": {"a": 10.736}, "sites": [["Nd", "16c", 0, 0, 0], ["Zr", "16d", 0.5, 0.5, 0.5], ["O", "8a", 0.125, 0.125, 0.125], ["O", "48f", 0.4154, 0.125, 0.125]], "relaxed_in": "optB88-vdW", "starting_structure": "a measured one from the Crystallography Open Database"}, "values": {"longitudinal_sound_speed_of_a_polycrystal_in_km/s": 6.77, "shear_sound_speed_of_a_polycrystal_in_km/s": 3.78, "Debye_mean_of_the_sound_speeds_in_km/s": 4.21, "highest_sound_speed_in_any_direction_in_km/s": 6.79, "lowest_sound_speed_in_any_direction_in_km/s": 3.75, "acoustic_impedance_of_a_polycrystal_in_MRayl": 42.4, "Debye_temperature_from_the_elastic_constants_in_K": 519, "least_lattice_thermal_conductivity_at_300_K_by_Cahill's_model_in_W/(m_K)": 1.14, "lattice_thermal_conductivity_at_300_K_by_Slack's_formula_in_W/(m_K)": 9.2}, "notes_on_the_results": {"notes": ["Sound, from the elastic constants by VASP's optB88-vdW: in a polycrystal 6.77 km/s lengthwise and 3.78 in shear, from a bulk modulus of 167 GPa, a shear modulus of 89.5 GPa and a density of 6.26 g/cm³. Its acoustic impedance is 42.4 MRayl.", "The three waves' speeds in km/s are 6.74, 3.81 and 3.81 along a. Over all directions they range from 3.75 to 6.79.", "Debye temperature: 519 K, from a mean speed of 4.21 km/s, which is over the single crystal's directions and weights the slowest waves most.", "Cahill's model gives 1.14 W/(m K) at 300 K for the conductivity that its lattice would have as a glass, which is roughly the least that it could have.", "Slack's formula gives 9.2 W/(m K) at 300 K, for 22 atoms in the primitive cell and a Grüneisen parameter of 1.62, which is only guessed from Poisson's ratio, 0.27. No scattering of phonons was calculated."]}, "run_times": {"this_calculation": ["The learned potential PET-OMat, finite-difference Hessian to precondition DFT's relaxation, 2 runs (22 atoms): 10 s each on 4 vCPUs (AMD EPYC).", "VASP, optB88-vdW relaxation in a fixed cell for the elastic constants, 2 runs (22 atoms, 4×4×4 k-mesh, 3 steps): 3.2 to 6.8 min each on 32 vCPUs.", "Together these used 5.4 vCPU-hours."]}}